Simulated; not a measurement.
{"fragment": "SiH3Cl", "formula": "SiH3Cl", "covered_by": "PF3*, 2 in the cell, or 1.8 a nm²", "face": "CoSi₂(111)", "about": "Part of a network of reactions for the thermal atomic layer deposition of CoSi2 on itself. The slab was cut from the crystal at rev-vdW-DF2's lattice (a = 5.349 Å), and is 10.7 Å thick, with its lowest 50% of atoms held and Si outermost. In rev-vdW-DF2 it had the lowest surface energy of 18 endings of 9 low-index faces that aren't polar, each in its smallest cell, at chemical potentials midway between those of the film's equilibria with its two neighbouring solids. In rev-vdW-DF2's tests of this slab with Cl, CO and an adatom, a finer k-mesh than the energies' moved an energy of adsorption by up to 0.02 eV (1.6%), a wider cell (where the site was the same) by 0.01 eV (1.2%), and more held layers by 0.09 eV (7.5%), where the percentages are of those energies' mean size.", "method": "Plane-wave PAW DFT in our DFT code. rev-vdW-DF2 made the structures and vibrations, from starts that learned potentials proposed, and r²SCAN+rVV10, optB88-vdW and RPBE are single points on those structures. optB88-vdW is close kin to rev-vdW-DF2, so their agreement shows little. RPBE has no dispersion, so it binds large fragments too weakly, to the slab and to each other. A star marks what is adsorbed. Energies are electronic, with no zero-point energy unless they say so. PET-MAD ran with D3 dispersion. The slab is Co36Si72, with its lowest 54 atoms held, in a cell of 1.12 nm² by 30 Å, with a dipole correction. Its k-mesh is 2×2 shifted for structures and 3×3 shifted for energies, which are extrapolated from a Gaussian smearing of 0.2 eV. Each energy had a search for lower electronic states. rev-vdW-DF2's also tested for a magnet, and the other methods have spin only where it found one. In a bond or a structure the slab's atoms are marked (s) and the layer's (l), and z is from the slab's highest atom under the layer alone. Atoms count as bonded within 1.22 times the sum of their covalent radii plus 0.1 Å, and hollows of different stacking aren't told apart. Wavenumbers are with the slab held still, so by the reduced mass the stretch of a bond to one of its atoms is too low, by up to about half where that atom is much the lighter. The layer is held still too, so the stretch of a heavy atom's bond to one of its light atoms can be several times too low. The layer's copies are spectators, and whatever the equation names is added to them. Every structure has that same count, which stay whole on the slab but are arranged anew, and its energy is taken against the layer alone, as its own search arranged it, which needn't be the lowest way. What is added can squeeze the spectators into the rest of a small cell, which can cost more than on a wide face at this coverage. Only a metal atom that is added, bare or in a complex, may bond to spectators, and not if one of its ligands is their like. Any other bond to one counts as another species, and so as another step. Whether such a layer would form, or last at a process's temperature, isn't tested here.", "the_layer_alone_in_rev-vdW-DF2": {"copies_by_their_bonds": {"P to 1 Co": 2}}, "known_errors": ["Against 9 binding energies of H, O and small molecules on Ru, Rh and Ir, derived from measurements, the mean absolute error was 0.33 eV (29% of the mean size) in rev-vdW-DF2, 0.49 (43%) in r²SCAN+rVV10, 0.33 (29%) in optB88-vdW and 0.29 (25%) in RPBE. In rev-vdW-DF2, all of them were too strong. RPBE's error is mostly that of NH₃ and two alkanes, which it binds too weakly or not at all. In rev-vdW-DF2, 7 differences between them of over 0.2 eV (0.61 on average) were 25% off, and 100% had the right sign. So rev-vdW-DF2 missed our pass mark (0.2 eV and 25%, with differences under 50% off and 85% right in sign). Trends between faces are barely tested. No measured case had a halogen, a precursor or a large ligand, or was on Mo or a compound.", "That check is of clean faces. Among spectators only two values were checked, water's binding among O on Ru and CO's barrier to burning among O on Rh (with 0.44 of a layer, against the measured 0.5), and the mean absolute error was 0.18 eV (20% of the mean size) in rev-vdW-DF2, 0.33 (37%) in r²SCAN+rVV10, 0.18 (21%) in optB88-vdW and 0.27 (30%) in RPBE. These are too few for a pass.", "A lower arrangement may exist. A fragment that is no step's reactant has seldom had such a start.", "Of 161 random states and tops on covered faces, a search twice as long from another seed found one lower by over 0.1 eV for 29 (18%), by 1.12 eV at most, and only a higher one for 25. It found one for 1 of the 2 that had none.", "In 14 random cases with no spin in the narrower cells, VASP's r²SCAN+rVV10 gave the saddles' heights over their two ends within 0.008 eV of this program's on average (1.0% of their mean size), and 0.04 eV at worst."], "search": "The learned potential PET-MAD relaxed 56 starts, and then 32 changes to the lowest. The starts brought the free molecule down onto the layer or into a hole in it, or took its poses from the clean face, so a lower form may lie behind a barrier. Some were set aside, as a spectator rose out of contact with the slab (1 start). Another learned potential relaxed the lowest again. DFT relaxed 5 of the proposed structures.", "reaction": "SiH3Cl(g) → SiH3Cl*", "its_energy_eV": {"covered": {"rev-vdW-DF2": -0.35, "r²SCAN+rVV10": -0.34, "optB88-vdW": -0.44, "RPBE": 0.15, "range": "0.59 eV, 184% of their mean size (0.10 eV without RPBE)", "signs": "differ, but only by RPBE's"}, "clean": {"rev-vdW-DF2": -0.29, "r²SCAN+rVV10": -0.29, "optB88-vdW": -0.36, "RPBE": 0.14}}, "rise_from_the_clean_face_eV": {"rev-vdW-DF2": -0.06, "r²SCAN+rVV10": -0.05, "optB88-vdW": -0.08, "RPBE": 0.01, "range": "0.09 eV, of values near zero (0.03 eV without RPBE)", "signs": "too near zero to tell"}, "in_rev-vdW-DF2": {"bonded": "it lies clear of the slab", "bonded_on_the_clean_face": "no bond to the slab", "bonds_to_the_slab_Å": "none, and the nearest contact is 3.17 Å", "own_bonds_Å": {"Si1–H2": 1.49, "Si1–H3": 1.49, "Si1–H4": 1.49, "Si1–Cl5": 2.08}, "bader_charge_e": -0.01, "bader_charges_e": {"Si1": 2.68, "H2": -0.65, "H3": -0.65, "H4": -0.64, "Cl5": -0.75}, "work_function_eV": {"the_layer_alone": 5.28, "with_it": 5.12}, "wavenumbers_cm-1": "19 30 39 48 71 133 506 628 632 896 905 918 2159 2182 2194", "to_the_nearest_spectators_Å": ["Cl5–F(l) 3.61", "Cl5–F(l) 4.40"], "structure_Å": "Si1 0.00 0.00 3.48; H2 -0.03 -1.13 2.52; H3 -1.11 0.96 3.22; H4 -0.04 -0.49 4.88; Cl5 1.81 1.00 3.22; F(l) 4.44 -1.39 2.59; F(l) 5.61 3.12 2.59"}, "run_times": ["a search for a fragment's layers with the learned potential PET-MAD (144 atoms): 6,274 s on 16 vCPUs (AMD EPYC).", "anneals by molecular dynamics, and relaxations with a learned potential, and not DFT (116 atoms): 152 s on one shared H100.", "relaxations with a learned potential, and not DFT, 2 runs (116 to 121 atoms): 1 to 3 s each on one shared H100.", "rev-vdW-DF2 relaxation of a slab in our DFT code, 8 runs (116 to 121 atoms): 50 to 779 s each on 16 vCPUs (AMD EPYC, Intel Xeon).", "rev-vdW-DF2 single point on a slab in our DFT code, with a search for lower electronic states, 4 runs (116 to 121 atoms): 32 to 1,127 s each on 16 vCPUs (AMD EPYC, Intel Xeon).", "a search for a fragment's poses with the learned potential PET-MAD (113 atoms): 279 s on 16 vCPUs (AMD EPYC).", "a search for a fragment's poses among spectators with the learned potential PET-MAD (121 atoms): 710 s on 16 vCPUs (Intel Xeon).", "r²SCAN+rVV10 single point on a slab in our DFT code, with a search for lower electronic states, 2 runs (116 to 121 atoms): 388 to 608 s each on 16 vCPUs (AMD EPYC, Intel Xeon).", "optB88-vdW single point on a slab in our DFT code, with a search for lower electronic states, 2 runs (116 to 121 atoms): 47 to 61 s each on 16 vCPUs (AMD EPYC).", "RPBE single point on a slab in our DFT code, with a search for lower electronic states, 2 runs (116 to 121 atoms): 51 to 74 s each on 16 vCPUs (AMD EPYC).", "rev-vdW-DF2 force constants of an adsorbate by finite differences in our DFT code (121 atoms): 552 s on 16 vCPUs (AMD EPYC)."]}